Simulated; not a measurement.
{"formula": "AlP", "space_group": "F-43m", "property": "the electronic and static permittivities, Born charges and optical vibrations at Γ", "method": {"name": "the dielectric response, starting from the crystal as relaxed in r²SCAN+D4", "program": "our DFT code", "run_in": "r²SCAN+D4", "as_run": ["Our DFT code calculated the response to a field by perturbation theory in r²SCAN, and the vibrations at Γ from displacements in r²SCAN+D4, for the relaxed crystal."], "by_quantity": ["birefringence: r²SCAN, of the electrons alone, at long wavelengths; in size", "electronic permittivity: r²SCAN", "refractive index: r²SCAN, of the electrons alone, at long wavelengths"], "in_general": "Perturbation theory gives the electronic permittivity and, except in most magnets, the Born charges. Where it can't take the ground state's functional, another stands in. Harmonic vibrations give the ions' part. Against measurements, r²SCAN's electronic permittivity was typically 5% off (HSE06's 2%), at worst 31% high or 66% low, and the top frequency 3%. Across 120 crystals, r²SCAN's static permittivity was typically 4% off below 20, and 21% above. Our DFT code gives the electrons' response and force constants. A repeat uses VASP. Our own scripts take slopes where runs give only forces or Berry phases, impose symmetry and sum rules, find the modes, and apply Gonze and Lee's formulas."}, "notes": ["Our DFT code calculated the response to a field by perturbation theory in r²SCAN, and the vibrations at Γ from displacements in r²SCAN+D4, for the relaxed crystal."], "structure": {"cell": {"a": 5.463}, "sites": [["Al", "4a", 0, 0, 0], ["P", "4c", 0.25, 0.25, 0.25]], "relaxed_in": "r²SCAN+D4", "starting_structure": "a measured one from the Crystallography Open Database"}, "values": {"electronic_permittivity": "7.32 (in r²SCAN)", "static_permittivity": 9.4, "refractive_index": "2.705 (in r²SCAN)", "birefringence": "0 (in r²SCAN)", "lowest_optical_vibration_at_Γ_in_cm⁻¹": 444, "highest_vibration_at_Γ_without_the_longitudinal_shift_in_cm⁻¹": 444, "highest_vibration_at_Γ_with_the_longitudinal_shift_in_cm⁻¹": 505}, "notes_on_the_results": {"notes": ["Electronic permittivity ε∞, with the ions held: 7.32. Well below the gap and above the vibrations, the mean gives a refractive index of 2.705.", "Born charges in e, as means over directions: Al +2.24, P −2.24.", "Static permittivity, with the ions free and the cell held: 9.45. The ions' part comes from the vibration at 444 cm⁻¹, whose kinetic energy is 53% Al and 47% P.", "Optical vibrations at Γ, without the longitudinal shift, in cm⁻¹: 444* (×3). Those marked * are infrared-active. With the field that a long polar wave brings, the highest frequency in any direction is 505 cm⁻¹."]}, "run_times": {"this_calculation": ["Our DFT code, r²SCAN+D4 finite-difference Γ-point phonons with their ground state (2 atoms, 6×6×6 k-mesh): 3 s on 4 vCPUs (Intel Xeon).", "Our DFT code, r²SCAN DFPT permittivity and Born charges with their ground state (2 atoms, 6×6×6 k-mesh, 6×6×6 k-mesh for the field's response in a reduced basis): 10 s on 4 vCPUs (Intel Xeon).", "Together these used 52 vCPU-seconds."]}}